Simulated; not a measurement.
{"formula": "LaRu2B2", "space_group": "I4/mmm", "property": "Mössbauer parameters", "of": {"nucleus": "99Ru"}, "method": {"name": "r²SCAN", "program": "dft", "known_error": "In our tests its isomer shifts missed 11 measured ones by 0.06 mm/s on average, of a range of 1.9."}, "notes": ["The parameters are for atoms at rest. Velocities are for the γ ray of 89.4 keV. The coupling is eQVzz, for the excited level's tabulated quadrupole moment Q of +231 mb (Stone, IAEA, INDC(NDS)-0833, 2021).", "The isomer shift is against Ru metal, from the density at the nucleus by a straight line that is fitted to the measured shifts of 11 sites. Four of those are complex ions, which we calculated in salts of our own choice. We haven't compared this nucleus's calculated couplings with measured ones."], "values": {"sites": {"Ru": {"isomer_shift_mm_per_s": -0.1, "quadrupole_coupling_mm_per_s": 1.22, "Vzz_1e21_V_per_m2": 15.7, "asymmetry": 0, "Vzz_axis": "along c"}}}, "structure": {"cell": {"a": 4.031, "c": 9.898}, "sites": [["La", "2a", 0, 0, 0], ["Ru", "4d", 0, 0.5, 0.25], ["B", "4e", 0, 0, 0.3123]], "relaxed_in": "r²SCAN", "starting_structure": "a calculated one from the Alexandria database"}, "ground_state": {"method": "r²SCAN", "program": "dft", "energy_above_hull_meV_per_atom": 63, "magnetic_order": "none"}, "notes_on_the_results": {"notes": ["By Löwdin's projections, Ru's d orbitals hold 7.28 electrons, and dxy + dx²−y² − (dxz + dyz)/2 − dz² is −0.33, with z along the axis of Vzz. These counts move charge from anions to cations, so they compare only between sites with like neighbours, and to about 0.03 electron. A positive imbalance makes Vzz more positive, but uneven p orbitals, which aren't counted, often outweigh it.", "The remaining notes are on the crystal's structure and ground state.", "The crystal lies 63 meV per atom above another structure of this formula, one built by analogy with a form of PrRu₂B₂, in space group Fddd."]}, "run_times": {"this_property": ["r²SCAN single point with electric field gradients, 2 runs (5 atoms): 17 s (2,304 k-points) and 28 s (4,800 k-points) on 4 vCPUs (Intel Xeon).", "r²SCAN single point (5 atoms, 1,125 k-points): 14 s on 4 vCPUs (Intel Xeon).", "Together these used 3.9 vCPU-minutes."]}}